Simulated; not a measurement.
{"formula": "Ce3Ga3Ge2O10S3", "space_group": "C2", "property": "a lanthanide's 4f levels, the gap with them, and whether a valence holds", "method": {"name": "r²SCAN+U on the 4f shell, starting from the crystal as relaxed in r²SCAN", "program": "our DFT code", "settings": {"U": 5, "valence": 3}, "run_in": "r²SCAN+U, with Ce³⁺ and U = 5 eV", "in_general": "The crystal is recalculated, unmoved, with U on the 4f electrons, their spins usually parallel, without spin–orbit coupling or multiplets. Gaps are mostly too narrow: at U = 5 eV, EuO gets 0.3 eV in its measured cell, against 0.9 measured (Steeneken, arXiv:1203.6771), and less if relaxed without U. Trivalent ions' 4f levels lie too low against anions' states (empty ones by 1.5–2.5 eV in four oxides), widening Ce³⁺'s gaps. Our DFT code or VASP gives the states and their weights on the 4f shell, and our own scripts steer the shell to its valence and read the levels from those weights.", "caveats": ["This method tends to put a trivalent ion's 4f levels too low against an anion's states. At U = 5 eV, measured gaps put that error at 1.5 to 2.5 eV for the empty levels of four oxides. Filled levels seem at least as far off, and the error may be different beside other anions. The filled level here may really lie above the anion's states.", "The U of 5 eV was chosen here among published values, partly by the measured gaps of the lanthanides' sesquioxides, which may have included this crystal.", "The starting structure is from Yan et al., Dalton Transactions, 2025, doi:10.1039/d5dt01100k."]}, "notes": ["Which orbitals are filled was chosen by a search in PBEsol+U, which doesn't prove that no filling is lower."], "structure": {"cell": {"a": 22.955, "b": 10.11, "c": 14.842, "beta": 130.25}, "sites": [["Ce", "4c", 0.0085, 0, 0.1332], ["Ce", "4c", 0.0139, 0.0047, 0.639], ["Ce", "4c", 0.1777, 0.4421, 0.8019], ["Ce", "4c", 0.1798, 0.4254, 0.3051], ["Ce", "4c", 0.1895, 0.4665, 0.5643], ["Ce", "4c", 0.1928, 0.4664, 0.0674], ["Ga", "2a", 0, 0.4446, 0], ["Ga", "2b", 0, 0.4416, 0.5], ["Ga", "4c", 0.0003, 0.4436, 0.2487], ["Ga", "4c", 0.0938, 0.7283, 0.5925], ["Ga", "4c", 0.0941, 0.7288, 0.3429], ["Ga", "4c", 0.0955, 0.7275, 0.0964], ["Ga", "4c", 0.0952, 0.7277, 0.8473], ["Ge", "4c", 0.1658, 0.1326, 0.4107], ["Ge", "4c", 0.1667, 0.1334, 0.6713], ["Ge", "4c", 0.1666, 0.1352, 0.1737], ["Ge", "4c", 0.1669, 0.1355, 0.9094], ["O", "2a", 0, 0.8078, 0], ["O", "2b", 0, 0.8125, 0.5], ["O", "4c", 0.0009, 0.8102, 0.7522], ["O", "4c", 0.0781, 0.0579, 0.3414], ["O", "4c", 0.0794, 0.0607, 0.5579], ["O", "4c", 0.0805, 0.0567, 0.068], ["O", "4c", 0.0815, 0.0588, 0.8514], ["O", "4c", 0.0873, 0.5451, 0.5848], ["O", "4c", 0.0878, 0.545, 0.8411], ["O", "4c", 0.0888, 0.5447, 0.0901], ["O", "4c", 0.0886, 0.5454, 0.3371], ["O", "4c", 0.163, 0.1106, 0.7867], ["O", "4c", 0.1704, 0.2991, 0.4438], ["O", "4c", 0.1718, 0.1554, 0.2977], ["O", "4c", 0.1716, 0.3013, 0.1498], ["O", "4c", 0.1731, 0.3026, 0.661], ["O", "4c", 0.1729, 0.3041, 0.9336], ["O", "4c", 0.2461, 0.0367, 0.512], ["O", "4c", 0.248, 0.0419, 0.7281], ["O", "4c", 0.2478, 0.0428, 0.233], ["O", "4c", 0.2485, 0.0455, 0.0157], ["S", "4c", 0.0081, 0.3158, 0.1323], ["S", "4c", 0.0097, 0.3175, 0.6356], ["S", "4c", 0.1537, 0.8087, 0.2788], ["S", "4c", 0.1552, 0.7939, 0.7801], ["S", "4c", 0.16, 0.7824, 0.5341], ["S", "4c", 0.1638, 0.7797, 0.0399]], "relaxed_in": "r²SCAN", "starting_structure": "a measured one, from a paper's table"}, "values": {"band_gap_with_the_4f_electrons_by_r²SCAN+U_in_eV": 3.71, "position_of_the_highest_filled_4f_level_by_r²SCAN+U_in_eV": -0.4, "position_of_the_lowest_empty_4f_level_by_r²SCAN+U_in_eV": 5.5, "whether_the_4f_shell_keeps_its_valence_in_r²SCAN+U": true}, "notes_on_the_results": {"notes": ["4f levels: our DFT code calculated the crystal again in r²SCAN+U, with U − J = 5 eV on Ce's 4f electrons, which are in the valence, without spin–orbit coupling and without moving an atom. It started Ce as Ce³⁺, 4f¹, with all 4f spins parallel.", "The shell keeps that count. Its empty orbitals take 0.13 electrons more, by mixing with the neighbours' states.", "The highest filled 4f level is centred 0.4 eV below the top of the filled states that are less than half 4f, and the lowest empty one 5.5 eV above that top. This method tends to put a trivalent ion's 4f levels too low against an anion's states. At U = 5 eV, measured gaps put that error at 1.5 to 2.5 eV for the empty levels of four oxides. Filled levels seem at least as far off, and the error may be different beside other anions. The filled level here may really lie above the anion's states.", "Band gap with the 4f electrons: 3.71 eV, from states that are 10% 4f to states that are 1% 4f.", "The spin moment on Ce is 0.94 μB, and the net spin moment 3.00 μB per formula unit. By Hund's rules the free ion has an orbital moment too, which is left out here, and which opposes the spin, for J = 5/2 and gJ = 2.14 μB."]}, "run_times": {"this_calculation": ["Our DFT code, r²SCAN+U ground state and band edges, after a search of 4f occupations in PBEsol+U (84 atoms, 9 k-points, spin-polarised): 88 min on 32 vCPUs (AMD EPYC)."]}}